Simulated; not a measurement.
{"formula": "Mg2RuH4", "space_group": "Cmcm", "property": "spin–orbit splittings at the band edges", "method": {"name": "r²SCAN with spin–orbit coupling", "program": "dft", "known_error": "In our tests on 11 semiconductors with no atom heavier than tellurium, r²SCAN's split-off energies were typically 5% under the measured ones (in Carrier and Wei, arXiv:cond-mat/0403409), while its gaps are usually too narrow, and its spin splittings have had only one test against measurement (Sakano et al., arXiv:1205.3005)."}, "notes": ["The bands, and so the gap, were made self-consistent with spin–orbit coupling, with no atom moved.", "The crystal has an inversion, which with time reversal keeps every level twofold, so no band's spins are split.", "Coordinates of k are in the reciprocal axes of the conventional cell.", "The remaining notes are on the crystal's structure and ground state.", "The gap in r²SCAN is typically 20 to 30% too narrow, by our tests."], "values": {"r²SCAN_gap_without_the_coupling_eV": 1.15, "r²SCAN_gap_with_the_coupling_eV": 1.15, "valence_top_at": "zone-boundary point k = (0, 1, 0)", "conduction_bottom_at": "near k = (0, 1, 0.44)", "valence_spin_splitting_meV": 0, "valence_spin_splitting_coefficient_α_eV_Å": 0, "conduction_spin_splitting_meV": 0, "conduction_spin_splitting_coefficient_α_eV_Å": 0}, "structure": {"cell": {"a": 6.973, "b": 8.359, "c": 4.79}, "sites": [["Mg", "8g", 0.2095, 0.1413, 0.25], ["Ru", "4c", 0, 0.8677, 0.25], ["H", "8f", 0, 0.2785, 0.5155], ["H", "8g", 0.2405, 0.8875, 0.25]], "relaxed_in": "r²SCAN", "starting_structure": "a measured one, of the deuterated compound, from the Crystallography Open Database"}, "ground_state": {"method": "r²SCAN", "program": "dft", "energy_above_hull_meV_per_atom": 0, "magnetic_order": "none"}, "notes_on_the_results": {"notes": ["Without the coupling, neither edge is a threefold level that lies clear of the other bands, so no split-off energy is given."]}, "run_times": {"this_property": ["r²SCAN+SOC single point with band energies (14 atoms, 72 k-points, with a search for the band edges over many further k-points): 8 s on 16 vCPUs (AMD EPYC)."]}}